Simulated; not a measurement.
{"formula": "NaHF2", "space_group": "R-3m", "property": "infrared spectrum", "method": {"name": "r²SCAN, from the harmonic vibrations at Γ and the Born charges", "program": "dft", "known_error": "In our tests of r²SCAN on 200 measured infrared and Raman lines of 41 crystals, half of the frequencies were within 1.6% and nine in ten within 7%, soft ones worst, but no intensity was compared with a measurement."}, "notes": ["By symmetry, the optical modes are A1g + Eg, seen in Raman spectra alone; and 2A2u + 2Eu, seen in infrared spectra alone.", "Only a few kinds of bond are examined in naming a mode's motion, so it may also stretch others.", "The lines are at their harmonic, transverse frequencies. Stability away from Γ wasn't calculated. Intensities are areas, averaged over directions and for a mole of the formula as it's written. A relative one has the largest as 100, and is null where symmetry forbids the line. Brackets give the direction of the field that is absorbed. Only the main shares of the kinetic energy are given.", "The remaining notes are on the crystal's structure and ground state.", "The gap of a halide in r²SCAN is typically 25 to 35% too narrow, by our tests."], "caution": "Some of these results are doubtful; see the notes after them.", "structure": {"cell": {"a": 3.427, "c": 13.712}, "sites": [["Na", "3a", 0, 0, 0], ["H", "3b", 0, 0, 0.5], ["F", "6c", 0, 0, 0.4172]], "relaxed_in": "r²SCAN", "starting_structure": "a measured one, of the deuterated compound, from the Crystallography Open Database"}, "values": {"infrared_active_lines": 4, "strongest_line_cm-1": 1425, "its_intensity_km_per_mol": 4020, "total_intensity_km_per_mol": 4664, "highest_polar_longitudinal_frequency_cm-1": 2123, "lines": [{"frequency_cm-1": 162, "symmetry": "Eg", "relative_intensity": null, "raman_active": true, "kinetic_energy": "F 100%", "motion": "turns HF₂ groups"}, {"frequency_cm-1": 210, "symmetry": "A2u (∥ c)", "relative_intensity": 6, "raman_active": false, "kinetic_energy": "Na 62%, F 38%"}, {"frequency_cm-1": 243, "symmetry": "Eu (⊥ c)", "relative_intensity": 4, "raman_active": false, "kinetic_energy": "Na 63%, F 36%"}, {"frequency_cm-1": 670, "symmetry": "A1g", "relative_intensity": null, "raman_active": true, "kinetic_energy": "F 100%", "motion": "stretches H–F symmetrically"}, {"frequency_cm-1": 1203, "symmetry": "Eu (⊥ c)", "relative_intensity": 7, "raman_active": false, "kinetic_energy": "H 97%", "motion": "bends HF₂ groups"}, {"frequency_cm-1": 1425, "symmetry": "A2u (∥ c)", "relative_intensity": 100, "raman_active": false, "kinetic_energy": "H 98%", "motion": "stretches H–F antisymmetrically"}]}, "ground_state": {"method": "r²SCAN", "program": "dft", "energy_above_hull_meV_per_atom": 0, "magnetic_order": "none"}, "notes_on_the_results": {"notes": ["The Born charges, as means over directions and each element's atoms, are 1.03 for Na, 0.91 for H and −0.97 for F. A line's dipole needn't follow from the mean Born charges, since their principal values run from 0.35 to 2.02 for H and from −1.52 to −0.69 for F.", "A proton lies in a short hydrogen bond, which harmonic vibrations describe poorly."]}, "run_times": {"this_property": ["r²SCAN DFPT Γ-point phonons, permittivity and Born charges with their ground state (4 atoms, 196 k-points, further k-points of its own for the field's response): 11 s on 4 vCPUs (AMD EPYC)."]}}